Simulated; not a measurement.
{"formula": "CrMoO4F", "space_group": "P4/nmm", "property": "orbital make-up of the electronic states", "method": {"name": "r²SCAN+U (U = 1 eV on Cr and 2.7 eV on Mo), with Löwdin's projections of the states", "program": "our DFT code", "known_error": "In our tests on eleven compounds of Cr to Ni, VASP's U, which acts on other orbitals than our DFT code's, gave the d states 1 to 9 points more of the valence edge, in one made the lowest empty state another band's, and moved the d states' centre up by up to 0.4 eV and the anion's p down by up to 0.6 in the five where those were compared, while another choice of orbitals often changes a share by 10 to 60% of itself."}, "notes": ["Our DFT code projects the states on free atoms' orbitals, made orthogonal by Löwdin's method, and our own script averages over energy, so counts and shares are approximate.", "A shell's centre is the mean energy of the middle 80% of its filled states, over all its element's atoms, and its marks are the means around their 10% and 90% points. Its count includes its share of the bonds, so a formally empty shell has one too.", "What a shell has below the lowest energy that is counted, as in the 2s bands of N, O and F, is left out, so its count can be short.", "Energies are from the valence-band top, and states are counted down to −12 eV. A shell may have gaps between its marks, so its centre is a mean and needn't be a level. Weight in a distant band can pull a mark far out, and the centre too.", "The U lowers the filled states of the shell that it acts on and raises the empty ones, so these figures depend on its size.", "The shares of the highest filled and the lowest empty state are means over any states that are degenerate with them. Those within 0.3 eV can differ, since a flatter band nearby can outweigh that state.", "The rest of the states lies in shells that aren't named, such as most elements' outer s, or in no orbital, as between the atoms. Most metals' empty p shells aren't projected on, so their neighbours' counts and shares take in part of that weight.", "The remaining notes are on the crystal's structure and ground state.", "In our tests on oxides, the gap in r²SCAN with a U missed measured ones by 0.5 eV on average, and was about as often too wide as too narrow.", "r²SCAN+U can choose the wrong magnetic order, or give one to a crystal that really has none."], "values": {"filled_shells": {"Cr 3d": {"electrons_per_atom": 3.9, "centre_eV": -2.47, "lower_mark_eV": -5.4, "upper_mark_eV": -0.4}, "Mo 4d": {"electrons_per_atom": 3.4, "centre_eV": -4.72, "lower_mark_eV": -5.7, "upper_mark_eV": -2.8}, "O 2p": {"electrons_per_atom": 4.8, "centre_eV": -3.15, "lower_mark_eV": -5.5, "upper_mark_eV": -1.1}, "F 2p": {"electrons_per_atom": 5.6, "centre_eV": -4.2, "lower_mark_eV": -5.9, "upper_mark_eV": -2.2}}, "shares_within_0.3_eV_of_the_valence_band_top_percent": {"Cr 3d": 51, "O 2p": 43, "Mo 4d": 3, "the rest": 3}, "shares_within_0.3_eV_of_the_conduction_band_bottom_percent": {"Cr 3d": 48, "Mo 4d": 27, "O 2p": 14, "F 2p": 2, "the rest": 9}, "shares_of_the_highest_filled_state_percent": {"Cr 3d": 50, "O 2p": 45, "Mo 4d": 2, "the rest": 3}, "shares_of_the_lowest_empty_state_percent": {"Cr 3d": 64, "Mo 4d": 18, "O 2p": 5, "F 2p": 2, "the rest": 11}}, "structure": {"origin_choice": 2, "cell": {"a": 6.824, "c": 3.941}, "sites": [["Cr", "2c", 0.25, 0.25, 0.252], ["Mo", "2a", 0.75, 0.25, 0], ["O", "8i", 0.25, 0.5352, 0.2492], ["F", "2c", 0.25, 0.25, 0.7513]], "relaxed_in": "r²SCAN+U (U = 1 eV on Cr and 2.7 eV on Mo)", "starting_structure": "a calculated one from the Open Quantum Materials Database"}, "ground_state": {"method": "r²SCAN+U", "program": "our DFT code", "energy_above_hull_meV_per_atom": 21, "magnetic_order": "antiferromagnetic"}, "run_times": {"this_property": ["Our DFT code, r²SCAN+U single point with density of states (28 atoms, 4×4×4 k-mesh, 9×9×9 k-mesh for the density of states, spin-polarised): 67 s on 16 vCPUs (AMD EPYC)."]}}